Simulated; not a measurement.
{"formula": "Sr2FeTeO6", "space_group": "P-1", "property": "refractive index and optical absorption", "method": {"name": "r²SCAN+U by independent particles, moved to HSE06's gap, without excitons, local fields, phonons or spin–orbit coupling", "program": "dft", "known_error": "We have no test on magnets, and in our tests on 54 other crystals with direct gaps over 1.2 eV, it missed the refractive index measured below the gap by 3% on average."}, "notes": ["In a magnet one shift for all transitions is crude, and those within an ion's own shell, which colour many such crystals, are missing. If p, d or f levels of Te form a band edge, spin–orbit coupling mixes them, which can brighten a weak or forbidden transition, though not one that parity forbids, and can shrink the spread between polarisations.", "The onsets share the error of HSE06's gap. In our tests on 44 magnetic insulators of 3d metals, HSE06 missed the measured gap, mostly an edge of absorption, by 0.7 eV on average, and was usually too wide.", "The remaining notes are on the crystal's structure and ground state.", "In our tests on oxides, the gap in r²SCAN with a U missed measured ones by 0.5 eV on average, and was about as often too wide as too narrow.", "r²SCAN+U can choose the wrong magnetic order, or give one to a crystal that really has none.", "With a U, an order of the d orbitals can distort a crystal far more than it really does."], "values": {"refractive_index_at_long_wavelengths": 1.97, "electronic_permittivity": 3.89, "refractive_index_at_589_nm": 2.02, "refractive_index_at_589_nm_by_polarisation": {"along a": 2.02, "at 43° from c": 2.02, "at 59° from b": 2.03}, "birefringence_at_long_wavelengths": 0.016, "birefringence_at_589_nm": 0.016, "abbe_number": null, "onset_of_direct_absorption_at_1_per_μm_eV": 3.34, "onset_above_band_gap_eV": 1.38, "onset_of_direct_absorption_at_10_per_μm_eV": 4.55, "direct_absorption_at_589_nm_per_μm": 0, "efficiency_of_an_ideal_solar_cell_0.5_μm_thick_by_direct_absorption_percent": 3.2}, "structure": {"cell": {"a": 5.616, "b": 5.631, "c": 5.638, "alpha": 91.07, "beta": 119.08, "gamma": 119.17}, "sites": [["Sr", "2i", 0.4926, 0.2453, 0.7454], ["Fe", "1a", 0, 0, 0], ["Te", "1g", 0, 0.5, 0.5], ["O", "2i", 0.0039, 0.2304, 0.2858], ["O", "2i", 0.0746, 0.3272, 0.7965], ["O", "2i", 0.47, 0.7722, 0.6949]], "relaxed_in": "r²SCAN+U (U = 2.5 eV on Fe)", "starting_structure": "a calculated one from the Alexandria database"}, "ground_state": {"method": "r²SCAN+U", "program": "dft", "energy_above_hull_meV_per_atom": 18, "magnetic_order": "antiferromagnetic"}, "notes_on_the_results": {"notes": ["Every transition is moved up by 0.46 eV, which makes the least direct gap 2.14 eV, as in HSE06. The band gap in HSE06 is 1.95 eV, and without phonons nothing is absorbed between the two.", "The transition across r²SCAN+U's least direct gap is forbidden or nearly so: its Kane energy 2|p|²/m is under 0.01 eV. The first transition at that point whose mean Kane energy is 1 eV or more lies 2.30 eV higher.", "Direct absorption that is under 1 per μm, but can still matter in a thick piece, begins at the least direct gap of 2.14 eV.", "Some polarisation reaches 1 per μm at 3.22 eV, and at 4.10 eV all of them do, a spread of 0.88 eV. The first polarisation lies nearly perpendicular to the bc plane and the last at 38° from c, 89° apart. In between, the strongest absorption falls back to 0.98 per μm, at 3.90 eV.", "Up to 9 eV, the mean ε₂, smoothed, has peaks of 0.29 at 3.6 eV, 2.9 at 5.0 eV and 2.4 at 6.0 eV.", "The mean index rises by 0.0429 from 656 to 486 nm, for an Abbe number of 23.9, which doesn't count, since the crystal absorbs at or near those wavelengths.", "Sunlight (AM1.5G) offers 15.7 mA/cm² above the band gap of 1.95 eV, of which a film 500 nm thick on a mirror, with no reflection at its front, absorbs 2.2 by direct transitions. With only the radiative loss of a perfect absorber with that gap, a film's efficiency would be 3.2%.", "The remaining notes are on the crystal's structure and ground state.", "The crystal's relaxation began in space group C2/m with 10 atoms in the primitive cell, and didn't keep that symmetry."]}, "run_times": {"this_property": ["HSE06 single point with band energies (20 atoms, 36 k-points, bands at 6 k-points, spin-polarised): 65 s on 16 vCPUs (AMD EPYC).", "r²SCAN+U single point with independent-particle optics, 2 runs (20 atoms, 192 k-points, spin-polarised): 2.2 min (1 k-point for the optics, 59 empty bands) and 32 min (87 empty bands) on 16 vCPUs (AMD EPYC).", "Together these used 9.4 vCPU-hours."]}}